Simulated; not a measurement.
{"material": "amorphous SiO₂/largely crystalline HfO₂ with an oxide layer of 50% B and 50% Ra", "family": "dipole layers between amorphous silica and largely crystalline hafnia", "design": {"dopant": "Ra", "codopant": "B", "share": 50}, "added_cations_1e14_per_cm2": {"B": 3.63, "Ra": 3.63}, "method": "Learned potentials made this structure. NEP89 quenched the two films, and PET-MAD relaxed them, and then, with every mass set to 25 u, melted the middle of the stack at 5000 K, held it at 3200 K for 4.5 ps, cooled it to 1400 K in 9 ps and then to 100 K, and relaxed it. r²SCAN at 500 eV (PAW, Γ point, dipole correction) then relaxed it for up to 12 steps, towards 0.12 eV/Å. Atoms tagged 0 stayed where the potentials put them, and those tagged 2 moved as one body. The undoped stacks' and crystalline oxides' values were calculated beforehand in the DFT code, with the same PAW files. A threshold shift is the vacuum step of a blank, which is the same stack with a layer of HfO₂, less this stack's.", "check_against_measurements": "This method missed its check: for six elements, differences between mean shifts were 0.32 V off, where 0.25 was allowed and predicting no change gives 0.44. That supports a large change's direction, and not its size. The other quantities are unchecked. No measured shift was compared for B. No measured shift was compared for Ra.", "limits": "There is no silicon channel, gate metal or fixed charge, and the layer was put at the interface by hand. The potentials have no explicit long-range electrostatics. PET-MAD's energies favour large dipoles more than r²SCAN's do, so it probably exaggerates differences between layers. The slab's free faces can set its gap. The melt's height is fixed by an assumed volume for each oxide, which the added thickness mostly repeats.", "note": "This is one small glass. Its step scatters from glass to glass by 0.6 to 1.2 V, depending on the layer, so only the mean of many is a prediction. A state's shares are as the DFT code divides it among the atoms, and another division would give other shares.", "zero_of_the_shifts": "The blank only adds HfO₂ to HfO₂, which should shift nothing, yet its vacuum step lies 0.26 ± 0.05 V from that of the stack with no layer, for an unknown cause. So the zero of these shifts is unsure by about that much, and those from the blank were mostly more negative than the measured ones.", "threshold_shift_of_all_cells_V": {"mean": -0.933, "standard_error": 0.08, "cells": 128, "mean_from_the_stack_with_no_layer": -0.669}, "r2SCAN": {"vacuum_step_hafnia_less_silica_eV": -0.822, "slab_gap_eV": 4.301, "highest_filled_state_shares": {"O": 0.93, "Si": 0.0, "Hf": 0.04, "Ra": 0.02, "B": 0.01}, "lowest_empty_state_shares": {"O": 0.44, "Si": 0.0, "Hf": 0.53, "Ra": 0.02, "B": 0.01}, "threshold_shift_V": -0.771, "largest_force_left_eV_per_angstrom": 0.207, "dopants": {"B": {"effective_coordination_number": 2.43, "oxygen_bond_angstrom": 1.317, "share_of_its_oxygens_on_Si": 0.0, "share_of_its_oxygens_on_Hf": 0.56}, "Ra": {"effective_coordination_number": 6.1, "oxygen_bond_angstrom": 2.8, "share_of_its_oxygens_on_Si": 0.24, "share_of_its_oxygens_on_Hf": 0.62}}, "Si_O_Si_bridges": 47, "oxygens_on_one_Si": 2, "O_O_bonds": 0}, "structure_from_the_learned_potentials": {"cell_angstrom": [10.5, 10.5, 29.0], "elements": "O O O Si O O Si O O Si Si Si O O Si Si O Si O Si O Si Si Si O O Si O Si O O O Si Si O O Si O O Si O O Si O O O O O O O O O O Si O Si Si O O Si O O O O O O O O Si O O O O O O O Hf Hf Hf Hf Hf Hf O Hf O Hf O O O O Hf O Hf O O O Hf O O Hf O O O O O O Hf Hf O O O O Hf Hf O O O O O O O O O O Hf O O O O O Hf Hf Hf Hf O Hf O Hf O O O O O Hf Ra B O O Ra O B O O Ra O O Ra B B O O O", "tags": "100100001000001110111101111100100010100001000010111100110001100001110101211222212111111212221122221122111111212121212111212221212211222212121221111111111111111111", "positions_angstrom": [[1.311, 10.317, 12.673], [1.394, 6.51, 7.331], [8.62, 4.161, 5.074], [0.421, 6.578, 10.923], [8.257, 10.079, 8.613], [5.277, 7.773, 5.545], [3.845, 8.242, 6.113], [9.301, 0.424, 6.512], [5.391, 8.15, 10.127], [4.896, 7.31, 8.824], [1.675, 0.043, 8.699], [8.517, 4.153, 8.202], [9.757, 8.275, 7.245], [2.667, 0.768, 7.662], [8.421, 10.168, 10.257], [7.004, 2.434, 10.977], [5.656, 2.319, 11.898], [6.628, 7.547, 6.399], [4.13, 6.058, 9.581], [2.612, 0.161, 11.754], [4.046, 2.182, 9.823], [6.525, 7.87, 11.268], [4.367, 3.67, 6.116], [4.206, 8.202, 12.856], [9.922, 9.992, 10.873], [9.683, 5.733, 11.583], [8.231, 5.212, 11.064], [0.757, 7.887, 11.826], [2.022, 5.938, 5.948], [6.277, 7.185, 7.966], [7.692, 8.913, 10.971], [3.202, 4.806, 5.982], [3.911, 0.792, 6.652], [8.727, 9.536, 7.163], [6.509, 2.7, 9.441], [3.847, 7.892, 7.717], [0.052, 9.321, 12.23], [3.892, 2.138, 5.694], [4.679, 3.568, 7.706], [0.535, 7.675, 8.051], [0.061, 2.708, 6.242], [7.826, 3.713, 11.583], [7.195, 4.681, 5.744], [7.486, 8.92, 6.331], [1.434, 8.998, 8.295], [0.747, 5.16, 5.232], [9.737, 9.074, 13.566], [3.81, 9.864, 5.871], [10.488, 7.089, 9.456], [7.844, 1.056, 10.889], [5.843, 8.172, 12.721], [3.098, 1.673, 12.175], [7.202, 4.192, 7.282], [10.064, 4.243, 5.893], [7.097, 6.344, 11.359], [3.374, 5.714, 10.999], [5.148, 2.332, 8.634], [7.341, 6.294, 5.683], [0.371, 0.977, 8.498], [4.142, 2.65, 11.375], [2.226, 0.086, 10.205], [2.702, 7.331, 5.359], [9.688, 4.899, 7.344], [8.979, 2.593, 8.318], [5.714, 4.137, 5.266], [1.763, 5.682, 10.812], [3.818, 4.23, 11.512], [8.314, 5.047, 9.483], [9.943, 1.676, 7.366], [3.685, 6.829, 12.147], [5.21, 1.019, 7.647], [3.724, 9.552, 12.095], [9.908, 0.861, 23.926], [1.09, 4.33, 18.206], [9.649, 1.866, 19.472], [1.158, 3.254, 21.91], [2.911, 4.671, 22.392], [1.158, 2.009, 23.498], [8.164, 7.253, 23.501], [9.887, 5.676, 18.555], [6.41, 4.672, 22.391], [8.047, 3.022, 19.836], [1.219, 1.596, 18.125], [8.13, 8.425, 19.725], [9.749, 5.652, 16.309], [2.827, 0.395, 18.524], [3.031, 7.21, 19.782], [8.169, 8.503, 21.919], [6.25, 7.243, 19.607], [1.16, 5.782, 22.111], [9.911, 9.917, 22.404], [1.162, 8.503, 21.918], [1.109, 2.972, 19.707], [9.895, 7.108, 20.018], [9.914, 8.55, 23.881], [2.91, 8.552, 23.874], [8.159, 2.006, 23.496], [2.908, 3.304, 23.867], [3.976, 7.175, 16.994], [6.636, 5.635, 18.484], [9.909, 3.302, 23.872], [4.659, 0.533, 22.108], [9.971, 9.633, 20.21], [6.321, 2.184, 19.201], [6.434, 9.618, 20.344], [1.076, 6.861, 18.133], [4.737, 8.539, 19.872], [2.722, 5.636, 18.544], [4.661, 5.786, 22.103], [9.9, 2.284, 13.652], [6.407, 3.303, 23.862], [2.707, 4.415, 20.208], [2.908, 9.92, 22.401], [4.357, 9.147, 16.224], [2.914, 6.109, 23.92], [6.543, 4.482, 20.302], [8.162, 0.53, 22.112], [9.927, 4.359, 20.22], [10.059, 0.054, 16.301], [3.953, 2.83, 17.686], [2.909, 0.863, 23.923], [8.24, 6.913, 18.164], [1.157, 0.531, 22.113], [4.657, 3.259, 21.908], [6.409, 9.92, 22.4], [2.913, 10.463, 16.351], [6.411, 6.109, 23.919], [4.54, 9.694, 18.218], [8.165, 3.254, 21.91], [8.162, 5.782, 22.108], [10.046, 0.203, 18.27], [4.643, 3.227, 19.72], [4.658, 2.009, 23.492], [4.662, 7.256, 23.498], [9.91, 6.107, 23.924], [9.911, 4.669, 22.396], [8.287, 9.682, 18.193], [1.161, 7.254, 23.503], [4.692, 5.062, 18.804], [6.412, 8.551, 23.872], [2.887, 9.716, 20.259], [4.66, 8.508, 21.916], [6.407, 0.863, 23.921], [1.138, 8.204, 19.828], [8.079, 8.789, 15.523], [3.92, 3.538, 16.498], [5.946, 10.008, 15.699], [7.778, 1.031, 14.14], [6.42, 1.969, 16.215], [3.032, 1.903, 19.9], [0.167, 5.298, 15.498], [8.182, 4.277, 18.241], [3.565, 4.955, 16.556], [1.139, 8.384, 15.445], [4.155, 2.978, 15.332], [1.258, 9.515, 18.285], [1.461, 2.136, 15.221], [8.861, 1.62, 13.869], [4.551, 5.984, 16.606], [5.882, 5.769, 16.538], [3.758, 8.298, 14.409], [1.114, 5.054, 14.738]]}, "structure_after_r2SCAN": {"cell_angstrom": [10.5, 10.5, 29.0], "elements": "O O O Si O O Si O O Si Si Si O O Si Si O Si O Si O Si Si Si O O Si O Si O O O Si Si O O Si O O Si O O Si O O O O O O O O O O Si O Si Si O O Si O O O O O O O O Si O O O O O O O Hf Hf Hf Hf Hf Hf O Hf O Hf O O O O Hf O Hf O O O Hf O O Hf O O O O O O Hf Hf O O O O Hf Hf O O O O O O O O O O Hf O O O O O Hf Hf Hf Hf O Hf O Hf O O O O O Hf Ra B O O Ra O B O O Ra O O Ra B B O O O", "tags": "100100001000001110111101111100100010100001000010111100110001100001110101211222212111111212221122221122111111212121212111212221212211222212121221111111111111111111", "positions_angstrom": [[1.332, 10.256, 12.642], [1.394, 6.51, 7.331], [8.62, 4.161, 5.074], [0.418, 6.56, 10.897], [8.257, 10.079, 8.613], [5.277, 7.773, 5.545], [3.845, 8.242, 6.113], [9.301, 0.424, 6.512], [5.383, 8.154, 10.117], [4.896, 7.31, 8.824], [1.675, 0.043, 8.699], [8.517, 4.153, 8.202], [9.757, 8.275, 7.245], [2.667, 0.768, 7.662], [8.418, 10.162, 10.248], [7.0, 2.427, 10.968], [5.645, 2.31, 11.867], [6.628, 7.547, 6.399], [4.141, 6.036, 9.544], [2.619, 0.142, 11.729], [4.041, 2.171, 9.808], [6.513, 7.871, 11.263], [4.367, 3.67, 6.116], [4.161, 8.206, 12.783], [9.942, 9.969, 10.78], [9.678, 5.723, 11.559], [8.22, 5.213, 11.055], [0.77, 7.878, 11.765], [2.022, 5.938, 5.948], [6.277, 7.185, 7.966], [7.678, 8.911, 10.956], [3.202, 4.806, 5.982], [3.911, 0.792, 6.652], [8.727, 9.536, 7.163], [6.51, 2.704, 9.43], [3.847, 7.892, 7.717], [0.048, 9.308, 12.151], [3.892, 2.138, 5.694], [4.679, 3.568, 7.706], [0.535, 7.675, 8.051], [0.061, 2.708, 6.242], [7.804, 3.72, 11.569], [7.195, 4.681, 5.744], [7.486, 8.92, 6.331], [1.434, 8.998, 8.295], [0.747, 5.16, 5.232], [9.628, 9.073, 13.403], [3.81, 9.864, 5.871], [10.47, 7.063, 9.43], [7.83, 1.047, 10.863], [5.809, 8.156, 12.71], [3.085, 1.659, 12.158], [7.202, 4.192, 7.282], [10.064, 4.243, 5.893], [7.09, 6.347, 11.352], [3.361, 5.69, 10.952], [5.148, 2.332, 8.634], [7.341, 6.294, 5.683], [0.371, 0.977, 8.498], [4.134, 2.637, 11.362], [2.22, 0.102, 10.188], [2.702, 7.331, 5.359], [9.688, 4.899, 7.344], [8.979, 2.593, 8.318], [5.714, 4.137, 5.266], [1.751, 5.652, 10.758], [3.797, 4.214, 11.484], [8.297, 5.051, 9.472], [9.943, 1.676, 7.366], [3.678, 6.827, 12.062], [5.21, 1.019, 7.647], [3.773, 9.558, 11.968], [9.691, 1.273, 23.637], [0.872, 4.758, 17.938], [9.43, 2.312, 19.131], [0.942, 3.667, 21.622], [2.694, 5.084, 22.103], [0.942, 2.421, 23.209], [7.948, 7.666, 23.212], [9.677, 6.106, 18.297], [6.194, 5.085, 22.102], [7.848, 3.466, 19.548], [1.028, 2.007, 17.837], [7.899, 8.864, 19.415], [9.642, 6.244, 16.008], [2.63, 0.815, 18.2], [2.822, 7.602, 19.527], [7.953, 8.915, 21.63], [6.002, 7.66, 19.247], [0.944, 6.194, 21.822], [9.695, 10.33, 22.115], [0.945, 8.916, 21.629], [0.902, 3.383, 19.402], [9.672, 7.535, 19.745], [9.698, 8.962, 23.592], [2.693, 8.964, 23.585], [7.943, 2.419, 23.207], [2.691, 3.716, 23.578], [3.65, 7.411, 16.809], [6.422, 6.034, 18.169], [9.692, 3.715, 23.583], [4.442, 0.946, 21.819], [9.757, 10.058, 19.923], [6.14, 2.572, 18.975], [6.213, 10.019, 20.059], [0.87, 7.281, 17.902], [4.503, 8.931, 19.597], [2.522, 6.04, 18.264], [4.445, 6.198, 21.814], [9.849, 1.881, 13.078], [6.191, 3.715, 23.573], [2.508, 4.812, 19.926], [2.691, 10.332, 22.112], [4.093, 9.39, 15.999], [2.698, 6.521, 23.631], [6.356, 4.926, 20.007], [7.945, 0.942, 21.823], [9.703, 4.784, 19.946], [9.9, 0.449, 16.028], [3.803, 3.078, 17.412], [2.693, 1.276, 23.634], [8.028, 7.328, 17.88], [0.941, 0.944, 21.824], [4.44, 3.672, 21.619], [6.193, 10.333, 22.111], [2.725, 10.782, 16.062], [6.195, 6.522, 23.63], [4.313, 10.046, 17.943], [7.949, 3.666, 21.621], [7.946, 6.195, 21.819], [9.856, 0.626, 17.96], [4.435, 3.581, 19.429], [4.442, 2.422, 23.203], [4.446, 7.668, 23.209], [9.694, 6.52, 23.635], [9.695, 5.082, 22.107], [8.075, 10.107, 17.897], [0.945, 7.667, 23.214], [4.49, 5.382, 18.489], [6.196, 8.964, 23.583], [2.669, 10.134, 19.975], [4.444, 8.92, 21.627], [6.191, 1.275, 23.632], [0.931, 8.63, 19.554], [7.813, 8.868, 15.266], [3.787, 3.78, 16.207], [5.673, 10.158, 15.421], [7.678, 1.029, 14.01], [6.308, 2.059, 16.06], [2.812, 2.3, 19.63], [-0.151, 5.497, 15.254], [7.988, 4.695, 17.923], [3.389, 5.192, 16.261], [0.886, 8.72, 15.435], [4.078, 3.224, 15.059], [1.054, 9.926, 18.007], [1.362, 2.265, 14.724], [8.792, 1.409, 13.546], [4.298, 6.267, 16.341], [5.647, 6.208, 16.242], [3.58, 8.34, 14.268], [0.598, 4.858, 14.501]]}, "run_times": ["melt and quench of 2 cells with the learned potential PET-MAD, 64 runs (162 atoms): 3,363 to 5,382 s each on 4 vCPUs (AMD EPYC).", "r²SCAN relaxation, 128 runs (162 atoms): 277 to 1,927 s each on 16 vCPUs (AMD EPYC, Intel Xeon).", "HSE06 single point, 4 runs (162 atoms): 402 to 919 s each on 16 vCPUs (AMD EPYC, Intel Xeon)."]}